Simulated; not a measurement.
{"formula": "Sr5NpN5", "space_group": "C2", "property": "orbital make-up of the electronic states", "method": {"name": "r²SCAN, with Löwdin's projections of the states", "program": "our DFT code", "known_error": "In our tests on 61 crystals, our DFT code and VASP agreed within 0.05 eV on a centre and 1 point on a share nine times in ten, but another choice of orbitals often changes a share by 10 to 60% of itself, and typically moves a centre by 0.1 eV, or by 0.3 for an early metal's d and 0.7 for a metal's p."}, "notes": ["Our DFT code projects the states on free atoms' orbitals, made orthogonal by Löwdin's method, and our own script averages over energy, so counts and shares are approximate.", "A shell's centre is the mean energy of the middle 80% of its filled states, over all its element's atoms, and its marks are the means around their 10% and 90% points. Its count includes its share of the bonds, so a formally empty shell has one too.", "What a shell has below the lowest energy that is counted, as in the 2s bands of N, O and F, is left out, so its count can be short.", "Energies are from the valence-band top, and states are counted down to −12 eV. A shell may have gaps between its marks, so its centre is a mean and needn't be a level. Weight in a distant band can pull a mark far out, and the centre too.", "In reality the 5f states of Np are much changed by spin–orbit coupling and by correlation, which are left out, so their figures are only a rough guide.", "The shares of the highest filled and the lowest empty state are means over any states that are degenerate with them. Those within 0.3 eV can differ, since a flatter band nearby can outweigh that state.", "The rest of the states lies in shells that aren't named, such as most elements' outer s, or in no orbital, as between the atoms. Most metals' empty p shells aren't projected on, so their neighbours' counts and shares take in part of that weight.", "The empty d shell of Sr is projected on for the shares, and not for the counts.", "The d shells of Sr and Np are wide enough to take in part of the neighbours' states, so their weight in the filled states can be too high.", "The remaining notes are on the crystal's structure and ground state.", "A partly filled 5f shell has several states in r²SCAN, and a calculation can end in one that is up to 0.1 eV per atom above the lowest, with another gap and another ranking of the magnetic orders.", "The ground state's moments on neptunium are the spins alone, without the orbital moments that spin–orbit coupling brings. The real moments on neptunium, and their order, may be quite different, or they may vanish.", "r²SCAN puts the filled 5f levels of neptunium too high and the empty ones too low, so the real gap may be much wider than r²SCAN's.", "r²SCAN can choose the wrong magnetic order, or give one to a crystal that really has none."], "structure": {"cell": {"a": 11.64, "b": 5.275, "c": 7.319, "beta": 108.68}, "sites": [["Sr", "2a", 0, 0, 0], ["Sr", "4c", 0.1695, 0.5015, 0.3458], ["Sr", "4c", 0.1756, 0.5037, 0.8125], ["Np", "2b", 0, 0.9873, 0.5], ["N", "2b", 0, 0.5672, 0.5], ["N", "4c", 0.1411, 0.0052, 0.782], ["N", "4c", 0.137, 0.0025, 0.358]], "relaxed_in": "r²SCAN", "starting_structure": "a calculated one from the Alexandria database"}, "values": {"filled_shells": {"Np 6d": {"electrons_per_atom": 2.2, "centre_eV": -2.29, "lower_mark_eV": -5.6, "upper_mark_eV": -1.4}, "Np 5f": {"electrons_per_atom": 3.8, "centre_eV": -0.95, "lower_mark_eV": -2.0, "upper_mark_eV": -0.2}, "N 2p": {"electrons_per_atom": 4.4, "centre_eV": -1.45, "lower_mark_eV": -2.6, "upper_mark_eV": -0.5}}, "shares_within_0.3_eV_of_the_valence_band_top_percent": {"Np 5f": 40, "N 2p": 28, "Sr 4d": 20, "the rest": 11}, "shares_within_0.3_eV_of_the_conduction_band_bottom_percent": {"Sr 4d": 46, "Np 5f": 21, "N 2p": 5, "Np 6d": 1, "the rest": 27}, "shares_of_the_highest_filled_state_percent": {"Sr 4d": 37, "N 2p": 24, "Np 5f": 13, "Np 6d": 1, "the rest": 25}, "shares_of_the_lowest_empty_state_percent": {"Sr 4d": 43, "Np 5f": 17, "N 2p": 4, "the rest": 36}}, "ground_state": {"method": "r²SCAN", "program": "our DFT code", "energy_above_hull_meV_per_atom": 40, "magnetic_order": "antiferromagnetic"}, "run_times": {"this_property": ["Our DFT code, r²SCAN single point with density of states, 2 runs (22 atoms, 48 k-points, 504-point k-mesh for the density of states, spin-polarised): 8.7 to 9.3 min each on 16 vCPUs (Intel Xeon).", "Of these, the runs added for the analysis of the shells (methods run: r²SCAN) used 2.3 vCPU-hours.", "Of these, the runs added for the analysis of the band edges (methods run: r²SCAN) used 2.5 vCPU-hours.", "A calculation may also rest on runs that weren't added for it."]}}